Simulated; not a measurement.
{"formula": "Cs2Ce2S5", "space_group": "Cmce", "property": "magnetic ground state among collinear orders", "method": {"name": "r²SCAN+rVV10", "program": "dft", "known_error": "On compounds of Ce, Yb and the actinides in our tests, it told rightly whether a magnet has a net moment or is an antiferromagnet in 29 of 41, and gave moments to 30 of 43 that have no magnetic order. Its competing phases and elements may have used any of our builds. Put on one zero, their energies agreed within 0.13 meV per atom in nine of ten, but about one magnetic run in fifty ended in another state."}, "notes": ["r²SCAN leaves the 4f electron of trivalent Ce at the Fermi level, which can make an insulator a metal. A partly filled 4f shell has several states in r²SCAN, and a calculation can end in one that is up to 0.1 eV per atom above the lowest."], "caution": "Some of these results are doubtful; see the notes after them.", "structure": {"cell": {"a": 16.695, "b": 7.744, "c": 7.751}, "sites": [["Cs", "8d", 0.2087, 0, 0], ["Ce", "8f", 0, 0.1659, 0.3341], ["S", "4a", 0, 0, 0], ["S", "16g", 0.1028, 0.1436, 0.6435]], "relaxed_in": "r²SCAN+rVV10", "starting_structure": "a calculated one from the Alexandria database"}, "values": {"magnetic_order": "none", "kind_of_order_is_decided_in_this_method": true, "net_moment_μB_per_formula_unit": 0.0}, "ground_state": {"method": "r²SCAN+rVV10", "program": "dft", "energy_above_hull_meV_per_atom": 24}, "notes_on_the_results": {"notes": ["No moments survive from a start with parallel spins.", "At its size, the gap in r²SCAN+rVV10 is typically 20 to 40% too narrow, by our tests, and can be under half the real one.", "Its Ce comes out tetravalent, with no moment, which is doubtful in a compound without N, O, F or Cl: in our tests Ce was trivalent in all 30 such compounds that had a gap and a measured structure, though most of their formulas ask for that. So the real crystal, if it exists, may have moments on Ce, and then a narrower gap or none, whatever the method's usual error."]}}